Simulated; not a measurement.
{"formula": "La2Pd6Cu", "space_group": "C2/m", "property": "electric field gradients and quadrupole couplings", "method": {"name": "r²SCAN", "program": "our DFT code", "known_error": "In our tests on 74 crystals, 83 quadrupole couplings of various elements lay typically 10% from the measured ones, and within 25% four times in five, though small ones can be far off."}, "notes": ["The gradients are for atoms at rest. Vzz is the tensor's principal value of largest size. A coupling is the size of eQVzz/h, for the isotope's tabulated quadrupole moment Q (Stone, IAEA, INDC(NDS)-0833, 2021). A site's number counts its element's sites in the structure's order."], "caution": "Some of these results are doubtful; see the notes after them.", "values": {"sites": {"La": {"Vzz_1e21_V_per_m2": 1.49, "asymmetry": 0.38, "isotope": "139La", "quadrupole_coupling_size_MHz": 7.41, "highest_NQR_line_MHz": 1.56}, "Pd1": {"Vzz_1e21_V_per_m2": 11.7, "asymmetry": 0.87, "isotope": "105Pd", "quadrupole_coupling_size_MHz": 187, "highest_NQR_line_MHz": 50.5}, "Pd2": {"Vzz_1e21_V_per_m2": 12.7, "asymmetry": 0.87, "isotope": "105Pd", "quadrupole_coupling_size_MHz": 203, "highest_NQR_line_MHz": 54.7}, "Cu": {"Vzz_1e21_V_per_m2": -4.52, "asymmetry": 0.26, "Vzz_axis": "at 39° to its shortest bond (to Pd)", "isotope": "63Cu", "quadrupole_coupling_size_MHz": 24.0, "highest_NQR_line_MHz": 12.2}}}, "structure": {"cell": {"a": 9.789, "b": 5.685, "c": 6.252, "beta": 104.15}, "sites": [["La", "4i", 0.3596, 0, 0.1707], ["Pd", "4i", 0.1201, 0, 0.688], ["Pd", "8j", 0.1335, 0.2559, 0.3175], ["Cu", "2a", 0, 0, 0]], "relaxed_in": "r²SCAN", "starting_structure": "a calculated one from the Alexandria database"}, "ground_state": {"method": "r²SCAN", "program": "our DFT code", "energy_above_hull_meV_per_atom": 57, "magnetic_order": "none"}, "notes_on_the_results": {"notes": ["By Löwdin's projections, Cu's d orbitals hold 9.74 electrons, and dxy + dx²−y² − (dxz + dyz)/2 − dz² is +0.01, with z along the axis of Vzz. These counts move charge from anions to cations, so they compare only between sites with like neighbours, and to about 0.03 electron. A positive imbalance makes Vzz more positive, but uneven p orbitals, which aren't counted, often outweigh it.", "The gradient at Pd1 and Pd2 is what is left of large parts that cancel. In our repeats of gradients over 0.3 × 10²¹ V/m² that passed our other checks, our DFT code's and VASP's sizes differed by over a quarter at 3 of 36 sites of Pd and 12 of 55 of Pt.", "At La, Pd1 and Pd2, a coarser mesh of k-points may change the gradient by up to a quarter, or by 0.04 × 10²¹ V/m² where it is small.", "Where the asymmetry is near 1, Vzz's sign and axis say little."]}, "run_times": {"this_property": ["Our DFT code, r²SCAN single point with electric field gradients, 2 runs (9 atoms): 51 s (1,089 k-points) and 79 s (2,475 k-points) on 16 vCPUs (Intel Xeon).", "Our DFT code, r²SCAN single point (9 atoms, 540 k-points): 21 s on 16 vCPUs (AMD EPYC).", "Together these used 40 vCPU-minutes."]}}